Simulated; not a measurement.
{"formula": "Ti2PdPtCu2Al2", "space_group": "P-4m2", "property": "orbital make-up of the electronic states", "method": {"name": "r²SCAN, with Löwdin's projections of the states", "program": "our DFT code", "known_error": "In our tests on 61 crystals, our DFT code and VASP agreed within 0.05 eV on a centre and 1 point on a share nine times in ten, but another choice of orbitals often changes a share by 10 to 60% of itself, and typically moves a centre by 0.1 eV, or by 0.3 for an early metal's d and 0.7 for a metal's p."}, "notes": ["Our DFT code projects the states on free atoms' orbitals, made orthogonal by Löwdin's method, and our own script averages over energy, so counts and shares are approximate.", "A shell's centre is the mean energy of the middle 80% of its filled states, over all its element's atoms, and its marks are the means around their 10% and 90% points. Its count includes its share of the bonds, so a formally empty shell has one too.", "Energies are from the Fermi level, and states are counted down to −12 eV, or −17 for Ti 3d and Al 3p. A shell may have gaps between its marks, so its centre is a mean and needn't be a level. Weight in a distant band can pull a mark far out, and the centre too.", "Densities of states are of both spins, and are converged to about 5%, except beside narrow peaks and in dips. Those at the Fermi level are averaged over about 0.1 eV, so beside a steep edge they take in its tail.", "The rest of the states lies in shells that aren't named, such as most elements' outer s, or in no orbital, as between the atoms. Most metals' empty p shells aren't projected on, so their neighbours' counts and shares take in part of that weight.", "These states are calculated without spin–orbit coupling, which would split Pt 5d."], "values": {"filled_shells": {"Ti 3d": {"electrons_per_atom": 2.9, "centre_eV": -2.23, "lower_mark_eV": -5.5, "upper_mark_eV": -0.2}, "Pd 4d": {"electrons_per_atom": 9.2, "centre_eV": -4.16, "lower_mark_eV": -5.4, "upper_mark_eV": -2.5}, "Pt 5d": {"electrons_per_atom": 8.9, "centre_eV": -4.4, "lower_mark_eV": -5.8, "upper_mark_eV": -2.4}, "Cu 3d": {"electrons_per_atom": 9.7, "centre_eV": -3.38, "lower_mark_eV": -4.5, "upper_mark_eV": -2.3}, "Al 3p": {"electrons_per_atom": 2.7, "centre_eV": -3.51, "lower_mark_eV": -6.5, "upper_mark_eV": -0.6}}, "states_at_the_fermi_level_per_eV_per_atom": 0.44, "mean_states_per_eV_per_atom_in_ranges_from_the_fermi_level": {"−1.5 to 0 eV": 0.58, "−0.3 to 0 eV": 0.63, "0 to 0.3 eV": 0.24, "0 to 1.5 eV": 0.84}, "shares_at_the_fermi_level_percent": {"Ti 3d": 57, "Al 3p": 14, "Cu 3d": 9, "Pt 5d": 7, "Pd 4d": 4, "the rest": 8}, "states_at_the_fermi_level_per_eV_per_atom_of_its_element": {"Ti 3d": 1.0, "Pd 4d": 0.14, "Pt 5d": 0.24, "Cu 3d": 0.17, "Al 3p": 0.24}}, "structure": {"cell": {"a": 4.321, "c": 6.109}, "sites": [["Ti", "2g", 0, 0.5, 0.2511], ["Pd", "1a", 0, 0, 0], ["Pt", "1c", 0.5, 0.5, 0.5], ["Cu", "1b", 0.5, 0.5, 0], ["Cu", "1d", 0, 0, 0.5], ["Al", "2g", 0, 0.5, 0.7521]], "relaxed_in": "r²SCAN", "starting_structure": "a calculated one from the Open Quantum Materials Database"}, "ground_state": {"method": "r²SCAN", "program": "our DFT code", "energy_above_hull_meV_per_atom": 3, "magnetic_order": "none"}, "notes_on_the_results": {"notes": ["Within 1.5 eV of the Fermi level the density of states, per eV and atom and averaged over about 0.1 eV, is highest (1.93) at +1.25 eV. Within 1.5 eV of the Fermi level it is lowest (0.19) at +0.25 eV."]}, "run_times": {"this_property": ["Our DFT code, r²SCAN single point with density of states (8 atoms, 384 k-points, 2,475-point k-mesh for the density of states): 72 s on 4 vCPUs (AMD EPYC)."]}}